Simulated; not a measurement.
{"formula": "Eu(BF4)2", "space_group": "C2/m", "property": "magnetic ground state among collinear orders", "method": {"name": "r²SCAN", "program": "dft", "known_error": "On compounds whose moments are Eu's in our tests, it told rightly whether a magnet has a net moment or is an antiferromagnet in 40 of 65, gave a net moment to 25 of the 51 antiferromagnets, and gave moments to all 6 that have no magnetic order. Its competing phases and elements may have used any of our builds. Put on one zero, their energies agreed within 0.13 meV per atom in nine of ten, but about one magnetic run in fifty ended in another state."}, "notes": ["The moments are spins alone, and a site's is that within a sphere whose radius is about 0.4 of its atom's shortest bond.", "r²SCAN can make the volume of a compound of divalent Eu 5% too small.", "Going by its formulas, the lowest mixture of competing phases holds more trivalent Eu than the crystal does. r²SCAN binds that ion too weakly, and so puts the crystal too low against that mixture, by up to about 20 meV per atom.", "r²SCAN puts europium's filled 4f states too high, so the real gap may be much wider than r²SCAN's."], "caution": "Some of these results are doubtful; see the notes after them.", "structure": {"cell": {"a": 11.954, "b": 4.895, "c": 4.647, "beta": 111.43}, "sites": [["Eu", "2a", 0, 0, 0], ["B", "4i", 0.347, 0, 0.3979], ["F", "4i", 0.2227, 0, 0.3151], ["F", "4i", 0.403, 0, 0.7241], ["F", "8j", 0.1165, 0.2658, 0.716]], "relaxed_in": "r²SCAN", "starting_structure": "a calculated one, made by putting other elements into a structure from the Materials Project or the Crystallography Open Database and relaxing it with the learned potential PET-OMat"}, "values": {"magnetic_order": "ferromagnetic", "kind_of_order_is_decided_in_this_method": false, "net_moment_μB_per_formula_unit": 7.0, "magnetisation_T": 0.64, "site_moments_μB": {"Eu": 6.83}, "list_of_orders": [{"order": "parallel spins", "energy_meV_per_magnetic_atom": 0}, {"order": "spins opposed in none of the Eu–Eu pairs at 4.65 Å, none at 4.90 Å and all at 6.46 Å", "energy_meV_per_magnetic_atom": 0.0}, {"order": "spins opposed in all of the Eu–Eu pairs at 4.65 Å, none at 4.90 Å and none at 6.46 Å", "energy_meV_per_magnetic_atom": 0.2}, {"order": "spins opposed in all of the Eu–Eu pairs at 4.65 Å, none at 4.90 Å and all at 6.46 Å", "energy_meV_per_magnetic_atom": 0.2}]}, "ground_state": {"method": "r²SCAN", "program": "dft", "energy_above_hull_meV_per_atom": 0}, "notes_on_the_results": {"notes": ["By their coarse meshes of k-points, the list's energies can be several meV off.", "The lowest orders that were compared lie within 1 meV per magnetic atom of each other, so in this method the crystal would order only below about 10 K, if at all, unless other pairs of spins couple more strongly.", "The magnetic order is undecided, since the lowest states are too close to rank with confidence. One of them has opposed spins and no net moment, and the values are for another.", "This is the lowest state found from six collinear starts. The list's distances and energies, per Eu, are from rougher runs with fewer k-points, on the structure relaxed from parallel spins. With the full k-points, and relaxed only where that promised a gain, the best other state lies within 0.1 meV per Eu of it. The gap depends on the order: in r²SCAN and on the same k-points, another state, with opposed spins and no net moment, has a gap that is 0.14 eV wider. In the rougher runs, an opposed order at +0.3 meV per Eu has a gap in r²SCAN that is 0.24 eV wider than parallel spins'. The list leaves out further states, from +0.2 up."]}}